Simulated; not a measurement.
{"formula": "K2UNpS6", "space_group": "P2_1/c", "property": "relaxed structure and formation energy", "method": {"name": "r²SCAN+rVV10", "program": "dft", "known_error": "On compounds of Pa to Cm in our tests, with or without rVV10, it missed over 50 measured formation enthalpies by 0.07 to 0.08 eV per atom and 147 volumes by 2.2% on average."}, "notes": ["A learned potential took the relaxation's first steps, and DFT finished it. No distortion of lower symmetry was looked for, except any that an order of spins or orbitals brings, so the crystal may be unstable against one.", "The values with spin–orbit coupling rest on a further run, with no atom moved and the spins started along c. All the others leave it out. With Pa to Cm we haven't tested the coupling's effect on the formation energy against measurement, and it can differ much between functionals and between programs.", "The hull is built from a list of measured and predicted phases of these elements, in the same method. Most of those were relaxed by a learned potential and then loosely by DFT, which in a few left the potential's cell as it was.", "In our tests the cohesive energies of Th to Cm missed by up to 1 eV per atom.", "A label such as S1 counts that element's sites, in the structure's order.", "The formation energy is relative to bcc K, α-U, α-Np and orthorhombic S₈.", "Our list of phases has no other structure of this formula, so none was compared.", "A partly filled 5f shell has several states in r²SCAN, and a calculation can end in one that is up to 0.1 eV per atom above the lowest, with another gap and another ranking of the magnetic orders.", "The moments on neptunium are the spins alone, without the orbital moment, which opposes the spin and is usually as large or larger. The real moments on neptunium, and their order, may be quite different, or they may vanish.", "Uranium and neptunium have no stable isotopes, so this crystal is radioactive.", "Its two gaps alone don't show whether spin–orbit coupling has inverted the bands.", "With spin–orbit coupling a gap in r²SCAN+rVV10 is usually too narrow, unless the bands are inverted, so it needn't be nearer the real one than the gap without.", "r²SCAN+rVV10 can choose the wrong magnetic order, or give one to a crystal that really has none."], "structure": {"cell": {"a": 7.181, "b": 7.24, "c": 12.5, "beta": 125}, "sites": [["K", "4e", 0.2425, 0.0363, 0.75], ["U", "2a", 0, 0, 0], ["Np", "2d", 0.5, 0, 0.5], ["S", "4e", 0.174, 0.217, 0.4688], ["S", "4e", 0.2517, 0.7061, 0.4687], ["S", "4e", 0.3051, 0.008, 0.2443]], "relaxed_in": "r²SCAN+rVV10", "before_relaxation": {"source": "a calculated one from the Alexandria database", "space_group": "P2_1/c", "cell": {"a": 7.296, "b": 7.3, "c": 12.65, "beta": 125.21}, "sites": [["K", "4e", 0.248, 0.0131, 0.7499], ["U", "2a", 0, 0, 0], ["Np", "2d", 0.5, 0, 0.5], ["S", "4e", 0.2085, 0.2307, 0.4826], ["S", "4e", 0.2517, 0.7259, 0.4825], ["S", "4e", 0.2819, 0.0028, 0.2476]]}}, "values": {"formation_energy_eV_per_atom": -1.562, "energy_above_hull_meV_per_atom": 64, "cohesive_energy_eV_per_atom": 4.68, "band_gap_eV": 0.49, "gap_is_direct": true, "least_direct_gap_eV": 0.49, "density_g_per_cm3": 4.65, "volume_Å3_per_atom": 26.62, "magnetic_order": "ferromagnetic", "kind_of_order_is_decided_in_this_method": true, "net_moment_μB_per_formula_unit": 3.0, "formation_energy_with_spin_orbit_eV_per_atom": -1.577, "band_gap_with_spin_orbit_eV": 0.26, "dimensions_of_bonding": 3, "is_polar": false, "nearest_neighbours_Å": {"U–S": 2.54, "Np–S": 2.65, "K–S": 3.22}, "neighbours": {"K": "10 S (8 at 3.22 to 3.53 and 2 at 3.97 to 3.99 Å) [2 more S at 4.28 to 4.29 Å]", "U": "6 S at 2.54 Å [US₆ octahedron]", "Np": "6 S (2 at 2.65 and 4 at 2.66 Å) [NpS₆ octahedron]", "S1": "1 U at 2.54 Å, 1 Np at 2.66 Å and 3 K (1 at 3.23, 1 at 3.51 and 1 at 3.53 Å)", "S2": "1 U at 2.54 Å, 1 Np at 2.66 Å and 3 K (1 at 3.22 and 2 at 3.52 Å)", "S3": "1 U at 2.54 Å, 1 Np at 2.65 Å and 4 K (2 at 3.22 to 3.34 and 2 at 3.97 to 3.99 Å)"}, "lowest_mixture_of_other_formulas": [{"formula": "KNp2S6", "space_group": "Immm", "share_of_atoms": 0.45, "formation_energy_eV_per_atom": -1.556, "structure_is_by_analogy": true}, {"formula": "KU2S5", "space_group": "Immm", "share_of_atoms": 0.2, "formation_energy_eV_per_atom": -1.687, "structure_is_from": "Alexandria"}, {"formula": "K3US4", "space_group": "P2/c", "share_of_atoms": 0.2, "formation_energy_eV_per_atom": -1.636, "structure_is_from": "Alexandria"}, {"formula": "K2US3", "space_group": "C2/m", "share_of_atoms": 0.15, "formation_energy_eV_per_atom": -1.746, "structure_is_by_analogy": true}], "energy_above_that_mixture_meV_per_atom": 64}, "notes_on_the_results": {"notes": ["Through its 6 S, U shares corners with 6 Np. Through its 6 S, Np shares corners with 6 U. That count leaves out K.", "The band gap is direct, at the zone-boundary point k = (0.5, 0, 0). Both edges of the gap belong to the majority spin. r²SCAN puts the filled 5f levels of neptunium too high and the empty ones too low, so the real gap may be much wider than r²SCAN's. Here k is in the reciprocal axes of the conventional cell."]}, "run_times": {"relaxation_and_ground_state": ["The learned potential PET-OMat, first guess at the structure, which DFT may not use (20 atoms): 9 s on 4 vCPUs (AMD EPYC).", "r²SCAN+rVV10 single point, 16 runs: from 44 s (20 atoms, 36 k-points, light settings) to 7.9 min (40 atoms, 36 k-points, spin-polarised) on 16 vCPUs, summing to 43 min.", "r²SCAN+rVV10 relaxation (20 atoms, 36 k-points, spin-polarised, 8 steps): 5.7 min on 16 vCPUs (Intel Xeon).", "r²SCAN+rVV10 single point with band energies, 3 runs (20 atoms, spin-polarised): from 60 s (24 k-points, bands at 17 k-points) to 2.9 min (72 k-points, bands at 92 k-points) on 16 vCPUs (Intel Xeon), summing to 6.1 min.", "r²SCAN+rVV10+SOC single point with band energies, 2 runs (20 atoms, 24 k-points): 8.5 min (bands at 17 k-points) and 46 min (with a search for the band edges over many further k-points) on 16 vCPUs (Intel Xeon).", "Together these used 29 vCPU-hours."]}}